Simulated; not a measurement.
{"formula": "Sr2ZnMoO6", "space_group": "I4/m", "property": "surface energy and band edges", "of": {"face": "(1 0 0)", "termination": "O, with O at 0.46 Å beneath it as cut"}, "method": {"name": "r²SCAN on a slab, with HSE06 for the band edges that are marked so", "program": "dft", "known_error": "In our tests on ten faces, ionisation energies were on average 0.4 eV off in HSE06 and 0.8 in r²SCAN, and up to 1.1 and 1.7 too low (MgO), and seven faces' affinities 0.3 and 0.4 eV off on average, and up to 0.9 and 1.2; the surface energy is untested."}, "notes": ["The band edges are the crystal's own, and leave out the face's states in the gap.", "The cut isn't flat, but goes round some atoms.", "The cut breaks 26.9 Sr–O (2.59 to 3.05 Å) and 9.0 Zn–O (2.07 Å) bonds per nm², for the two new faces together.", "The slab is bare and stoichiometric. A learned potential (PET-OMat) chose its cut and starting positions, from which r²SCAN relaxed it, with its middle held. A reconstruction may have been missed.", "The remaining notes are on the crystal's structure and ground state.", "The gap in r²SCAN is typically 20 to 30% too narrow, by our tests."], "caution": "Some of these results are doubtful; see the notes after them.", "values": {"surface_energy_J_per_m2": 0.97, "ionisation_energy_eV": 6.38, "electron_affinity_eV": 3.87, "ionisation_energy_hse06_eV": 7.24, "electron_affinity_hse06_eV": 3.6, "gap_at_face_eV": 2.04, "filled_surface_states_above_valence_top_eV": 0.47, "tensile_surface_stress_averaged_over_directions_N_per_m": 0.8, "outer_atoms_move_out_from_slab_middle_A": {"O": -0.19}}, "structure": {"cell": {"a": 5.562, "c": 8.019}, "sites": [["Sr", "4d", 0, 0.5, 0.25], ["Zn", "2a", 0, 0, 0], ["Mo", "2b", 0, 0, 0.5], ["O", "4e", 0, 0, 0.2607], ["O", "8h", 0.2189, 0.302, 0]], "relaxed_in": "r²SCAN", "starting_structure": "a measured one from the Crystallography Open Database", "slab": {"atoms": 60, "thickness_A": 16.7, "surface_cell": {"a": 5.56, "b": 8.02, "gamma": 90.0}}}, "ground_state": {"method": "r²SCAN", "program": "dft", "energy_above_hull_meV_per_atom": 3, "magnetic_order": "none"}, "notes_on_the_results": {"notes": ["The surface stress isn't converged with thickness: a thinner slab gives 0.4 N/m."]}, "run_times": {"this_property": ["The learned potential PET-OMat, first guess at the structure, which DFT may not use (10 atoms): 10 s on 4 vCPUs (AMD EPYC).", "The learned potential PET-OMat, screening and relaxations of candidate slabs, 3 runs (at most 128 atoms): from 82 s (1 face) to 9.1 min (12 faces) on 16 vCPUs, summing to 13 min.", "r²SCAN relaxation in a fixed cell, 6 runs (cell with vacuum): from 21 s (40 atoms, 6 k-points, 6 steps) to 71 s (100 atoms, 6 k-points, 7 steps) on 16 vCPUs (AMD EPYC), summing to 3.7 min.", "r²SCAN single point, 9 runs: from 9 s (20 atoms, 72 k-points) to 61 s (100 atoms, 12 k-points, cell with vacuum) on 16 vCPUs (AMD EPYC), summing to 3.4 min.", "r²SCAN single point, 3 runs: from 10 s (10 atoms, 108 k-points) to 28 s (40 atoms, 6 k-points, cell with vacuum) on 4 vCPUs (AMD EPYC), summing to 51 s.", "r²SCAN single point with band energies, 3 runs (12 k-points, cell with vacuum): from 48 s (60 atoms, bands at 22 k-points) to 2.0 min (100 atoms, bands at 22 k-points) on 16 vCPUs (AMD EPYC), summing to 4.0 min.", "r²SCAN single point with band energies (10 atoms, 4×4×4 k-mesh, bands at 1 k-point): 6 s on 4 vCPUs (AMD EPYC).", "HSE06 single point with band energies (10 atoms, 4×4×4 k-mesh, bands at 4 k-points): 18 s on 16 vCPUs (AMD EPYC).", "HSE06 single point, 3 runs (6 k-points, cell with vacuum): from 5.1 min (40 atoms) to 41 min (60 atoms) on 16 vCPUs (AMD EPYC), summing to 54 min.", "Together these used 21 vCPU-hours.", "These runs were for 3 cuts of its faces together."]}}